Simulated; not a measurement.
{"formula": "Li2GdHoF8", "space_group": "I-4", "property": "magnetic ground state among collinear orders", "method": {"name": "r²SCAN", "program": "our DFT code", "known_error": "On compounds whose moments are Gd's in our tests, it told rightly whether a magnet has a net moment or is an antiferromagnet in 74 of 88, and gave a net moment to 14 of the 68 antiferromagnets. Its competing phases and elements may have used any of our builds. Put on one zero, their energies agreed within 0.13 meV per atom in nine of ten, but about one magnetic run in fifty ended in another state."}, "notes": ["The moments are spins alone, and a site's is that within a sphere whose radius is about 0.4 of its atom's shortest bond.", "Ho is calculated as trivalent, with its 4f electrons held in the core, so their moment and levels are left out. Its PAW file is pslibrary's, regenerated with an added f projector that was set by agreement with VASP.", "The gap in r²SCAN is usually too narrow, but the 4f levels that are left out, above all Pr's and Tb's, can really lie inside a wide gap, and make the real one narrower still."], "caution": "Some of these results are doubtful; see the notes after them.", "values": {"magnetic_order_without_the_4f_moments_of_Ho": "ferromagnetic", "kind_of_order_is_decided_in_this_method": false, "net_moment_without_the_4f_moments_of_Ho_μB_per_formula_unit": 7.0, "magnetisation_without_the_4f_moments_of_Ho_T": 0.57, "site_moments_without_the_4f_moments_of_Ho_μB": {"Gd": 6.87}}, "structure": {"cell": {"a": 5.171, "c": 10.79}, "sites": [["Li", "2a", 0, 0, 0], ["Li", "2c", 0, 0.5, 0.25], ["Gd", "2b", 0, 0, 0.5], ["Ho", "2d", 0, 0.5, 0.75], ["F", "8g", 0.1576, 0.2803, 0.9173], ["F", "8g", 0.1672, 0.7802, 0.3286]], "relaxed_in": "r²SCAN", "starting_structure": "a calculated one from the Alexandria database"}, "ground_state": {"method": "r²SCAN", "program": "our DFT code", "energy_above_hull_meV_per_atom": 2}, "notes_on_the_results": {"notes": ["The magnetic order is undecided, since the lowest states are too close to rank with confidence. One of them has opposed spins and no net moment, and the values are for another.", "This is the lowest state found from four collinear starts. With the full k-points, and relaxed only where that promised a gain, the best other state, in which the share of Gd–Gd pairs that are opposed is none at 5.17 Å and all at 6.52 Å, lies within 0.1 meV per Gd of it."]}}